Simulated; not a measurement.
{"formula": "SbSBr", "space_group": "Pnma", "property": "Seebeck coefficient against doping and temperature", "of": {"carriers": "holes"}, "method": {"name": "Boltzmann equation at a constant relaxation time, on HSE06's bands with spin–orbit coupling, as our own script fitted them to its levels and r²SCAN's", "program": "The DFT code and BoltzTraP2 26.3.1", "known_error": "In our only tests with gaps over 1 eV in r²SCAN, on three oxides and TiCoSb, whose gaps reach 2.2 eV, it fell short of all 14 measured coefficients, typically by a third. Our checks add no k-points between the lines that a note describes, so a value can occasionally be off by several times what they show, above all where many bands cross near an edge, as in a supercell."}, "notes": ["Each mass is that of one parabolic band with as many holes and the same conductivity or Seebeck coefficient.", "The values without an axis are for grains of all orientations side by side.", "While one sign of carrier conducts, the coefficient depends on how the relaxation time changes with energy, and not on its length. The second set of values has scattering in proportion to the density of states, which in doped crystals missed measurements by more, nearly always falling short, and sometimes had the wrong sign.", "Doping only moves the Fermi level in the static crystal's bands, which is crude at 10²¹ per cm³. Phonon drag and polarons are left out, and whether the crystal can be so doped or so heated isn't calculated.", "The remaining notes are on the crystal's structure and ground state.", "The gap in r²SCAN+rVV10 is typically 20 to 30% too narrow, by our tests."], "values": {"net_doping_per_cm3": [1e+18, 1e+19, 1e+20, 1e+21], "seebeck_coefficient_microvolt_per_K": {"300 K": [542, 346, 172, 85], "600 K": [688, 491, 301, 149], "900 K": [766, 568, 373, 195]}, "seebeck_coefficient_with_scattering_by_density_of_states_microvolt_per_K": {"300 K": [467, 271, 89, -16], "600 K": [582, 384, 192, 48], "900 K": [662, 464, 269, 107]}, "seebeck_coefficient_by_axis_microvolt_per_K": {"a": {"300 K": [550, 355, 181, 93], "600 K": [700, 503, 312, 157], "900 K": [774, 575, 380, 198]}, "b": {"300 K": [540, 345, 170, 84], "600 K": [691, 493, 304, 158], "900 K": [777, 579, 384, 209]}, "c": {"300 K": [538, 342, 169, 80], "600 K": [678, 481, 290, 135], "900 K": [750, 552, 356, 176]}}, "conductivity_over_relaxation_time_1e18_per_ohm_m_s": {"300 K": [0.028, 0.28, 2.4, 13], "600 K": [0.016, 0.16, 1.5, 11], "900 K": [0.012, 0.12, 1.2, 9.9]}, "conductivity_over_relaxation_time_by_axis_1e18_per_ohm_m_s": {"a": {"300 K": [0.018, 0.18, 1.7, 10], "600 K": [0.012, 0.12, 1.1, 8.8], "900 K": [0.009, 0.089, 0.88, 7.7]}, "b": {"300 K": [0.031, 0.31, 2.7, 14], "600 K": [0.018, 0.18, 1.7, 13], "900 K": [0.014, 0.14, 1.3, 12]}, "c": {"300 K": [0.034, 0.33, 2.9, 15], "600 K": [0.019, 0.19, 1.8, 12], "900 K": [0.013, 0.13, 1.2, 10]}}, "fermi_level_below_the_valence_band_top_eV": {"300 K": [-0.1, -0.04, 0.04, 0.14], "600 K": [-0.28, -0.16, -0.04, 0.11], "900 K": [-0.49, -0.31, -0.13, 0.07]}, "conductivity_mass_in_electron_masses": {"300 K": [1.0, 1.0, 1.2, 2.1], "600 K": [1.7, 1.7, 1.8, 2.5], "900 K": [2.4, 2.4, 2.4, 2.9]}, "seebeck_mass_in_electron_masses": {"300 K": [1.5, 1.5, 1.6, 3.0], "600 K": [2.3, 2.3, 2.4, 3.0], "900 K": [2.8, 2.8, 2.8, 3.1]}, "highest_power_factor_over_relaxation_time_1e10_W_per_m_K2_s": {"300 K": 9.4, "600 K": 25, "900 K": 38}, "doping_at_that_power_factor_per_cm3": {"300 K": 1e+21, "600 K": 1e+21, "900 K": 1e+21}, "seebeck_coefficient_at_that_power_factor_microvolt_per_K": {"300 K": 85, "600 K": 149, "900 K": 195}, "with_a_coefficient_of_at_least_100_microvolt_per_K": {"highest_power_factor_over_relaxation_time_1e10_W_per_m_K2_s": {"300 K": 8.6}, "doping_at_that_power_factor_per_cm3": {"300 K": 5e+20}, "seebeck_coefficient_at_that_power_factor_microvolt_per_K": {"300 K": 100}}, "gap_of_these_bands_eV": 2.3}, "structure": {"cell": {"a": 8.332, "b": 3.948, "c": 9.774}, "sites": [["Sb", "4c", 0.1199, 0.25, 0.1331], ["S", "4c", 0.339, 0.25, 0.4531], ["Br", "4c", 0.0129, 0.25, 0.6762]], "relaxed_in": "r²SCAN+rVV10", "starting_structure": "a measured one from the Crystallography Open Database"}, "ground_state": {"method": "r²SCAN+rVV10", "program": "dft", "energy_above_hull_meV_per_atom": 0, "magnetic_order": "none"}, "notes_on_the_results": {"notes": ["The bands are r²SCAN's, corrected by a fit to HSE06's own levels at 40 k-points. Near the edges the fit misses a point that is left out of it by about 3 meV, on average.", "The bands have a gap of 2.30 eV, against a gap of 1.90 eV in r²SCAN with spin–orbit coupling.", "Within 0.3 eV of their top, the valence bands have maxima at a point near k = (0, 0.22, 0) (2 valleys), at the zone-boundary point k = (0.5, 0, 0) (one valley, 0.19 eV lower) and at the zone-boundary point k = (0, 0.5, 0.5) (one valley, shared by 2 bands, 0.22 eV lower). Here k is in the reciprocal axes of the conventional cell. Valleys with a barrier of under 15 meV between them count as one. Where two bands cross, the interpolation can make the crossing look like a valley.", "The sums count the calculated bands' states within 1.2 eV of the band edges, with BoltzTraP2's limit on the Fermi function's argument (fd._FD_XMAX) set to 60. For the second set, our script finds the mean squared velocity at each energy in bins of 0.005 meV, on up to eight randomly shifted k-meshes.", "BoltzTraP2 interpolated the bands from 765 k-points that symmetry leaves distinct, and misses further points near the edges by about 1 meV. The crystal's lattice planes lie up to 9.8 Å apart, so each k-point near a band edge was put on a line of 12 across the zone, at right angles to those planes. As a check, the sums were repeated with lines of half as many, and with a Fourier series that is smoother from one line to the next, each time with other random shifts. That changes the given tables of Seebeck coefficients and conductivities by 3% or less, with a coefficient's size taken as at least 86 μV/K and at most 500.", "The highest power factor is sought among the dopings of 10¹⁷ to 10²¹ per cm³ that give the coefficient the carriers' own sign, and leave the Fermi level within 0.5 eV of the gap. At 300, 600 and 900 K it is still rising at one of those limits. At 300 K its coefficient is under 100 μV/K in size, so the carriers' own conduction of heat would leave a poor thermoelectric."]}, "run_times": {"this_property": ["r²SCAN single point, 2 runs (12 atoms): 10 s (36 k-points) and 26 s (126 k-points) on 4 vCPUs (Intel Xeon).", "r²SCAN single point with band energies (12 atoms, 36 k-points, bands at 69 k-points): 9 s on 16 vCPUs (Intel Xeon).", "r²SCAN single point with band energies, 2 runs (12 atoms, 36 k-points): 14 s (bands at 7 k-points) and 26 s (bands at 33 k-points) on 4 vCPUs (Intel Xeon).", "r²SCAN+SOC single point with band energies, 8 runs (12 atoms, 36 k-points): from 7 s (bands at 4 k-points) to 38 s (bands at 82 k-points) on 16 vCPUs, summing to 3.0 min.", "Gaussian-process model of a hybrid's correction to the bands, 3 runs: 2 to 3 s each on 4 vCPUs (AMD EPYC), summing to 7 s.", "HSE06+SOC single point with band energies, 2 runs (12 atoms, 12 k-points, light settings): 2.0 min (bands at 14 k-points) and 3.7 min (bands at 18 k-points) on 16 vCPUs.", "r²SCAN+SOC single point with band energies, 4 runs (12 atoms, 36 k-points, bands at 112 k-points): 41 s to 1.9 min each on 16 vCPUs (Intel Xeon), summing to 5.8 min.", "BoltzTraP2, band interpolation and Boltzmann transport, 3 runs (12 atoms, 12 bands): from 17 s to 30 s (both of those: 765 irreducible k-points) on 4 vCPUs (AMD EPYC), summing to 74 s.", "BoltzTraP2, band interpolation and search for valleys (12 atoms, 12 bands, 323 irreducible k-points): 10 s on 4 vCPUs (AMD EPYC).", "Together these used 4.1 vCPU-hours."]}}